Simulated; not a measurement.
{"formula": "Ru2Al", "space_group": "Cmcm", "property": "Bader charges", "method": {"name": "r²SCAN, with Bader's analysis of the density", "program": "our DFT code", "known_error": "In our tests on over 100 crystals, our DFT code's and VASP's mean charges of an element differed by 0.01 e in the median, and by about 0.3 e at most, in perchlorates, where our DFT code's match a calculation with all the electrons."}, "notes": ["Sites are numbered by element in the order of the structure's list, and are given only where an element's atoms differ by 0.05 e or more.", "A Bader charge is not an oxidation state: in a salt it's usually smaller, and in an alloy it also counts how the atoms share the space.", "Our own script averages the atoms' charges, and gives any maximum of the density on a bond between two like atoms of a non-metal or metalloid to those atoms.", "Electrons between the atoms, as in an electride, count as an atom's unless the density has a maximum there."], "values": {"mean_charges_e": {"Ru": -1.03, "Al": 2.06}, "charges_of_unlike_sites_e": {"Ru1": -1.53, "Ru2": -0.52}, "mean_basin_volumes_Å3": {"Ru": 17.6, "Al": 4.9}}, "structure": {"cell": {"a": 2.888, "b": 12.966, "c": 4.294}, "sites": [["Ru", "4c", 0, 0.0942, 0.25], ["Ru", "4c", 0, 0.7668, 0.25], ["Al", "4c", 0, 0.4297, 0.25]], "relaxed_in": "r²SCAN", "starting_structure": "a calculated one from the Alexandria database"}, "ground_state": {"method": "r²SCAN", "program": "our DFT code", "energy_above_hull_meV_per_atom": 83, "magnetic_order": "none"}, "run_times": {"this_property": ["Our DFT code, r²SCAN single point with Bader charges (6 atoms, 1,120 k-points): 26 s on 4 vCPUs (Intel Xeon)."]}}